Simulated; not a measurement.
{"material": "amorphous SiO₂/largely crystalline HfO₂ with an oxide layer of 75% Lu and 25% Rb", "family": "dipole layers between amorphous silica and largely crystalline hafnia", "design": {"dopant": "Rb", "codopant": "Lu", "share": 75}, "added_cations_1e14_per_cm2": {"Lu": 5.44, "Rb": 1.81}, "method": "Learned potentials made this structure. NEP89 quenched the two films, and PET-MAD relaxed them, and then, with every mass set to 25 u, melted the middle of the stack at 5000 K, held it at 3200 K for 4.5 ps, cooled it to 1400 K in 9 ps and then to 100 K, and relaxed it. r²SCAN at 500 eV (PAW, Γ point, dipole correction) then relaxed it for up to 12 steps, towards 0.12 eV/Å. Atoms tagged 0 stayed where the potentials put them, and those tagged 2 moved as one body. The undoped stacks' and crystalline oxides' values were calculated beforehand in the DFT code, with the same PAW files. A threshold shift is the vacuum step of a blank, which is the same stack with a layer of HfO₂, less this stack's.", "check_against_measurements": "This method missed its check: for six elements, differences between mean shifts were 0.32 V off, where 0.25 was allowed and predicting no change gives 0.44. That supports a large change's direction, and not its size. The other quantities are unchecked. No measured shift was compared for Lu. No measured shift was compared for Rb.", "limits": "There is no silicon channel, gate metal or fixed charge, and the layer was put at the interface by hand. The potentials have no explicit long-range electrostatics. PET-MAD's energies favour large dipoles more than r²SCAN's do, so it probably exaggerates differences between layers. The slab's free faces can set its gap. The melt's height is fixed by an assumed volume for each oxide, which the added thickness mostly repeats.", "note": "This is one small glass. Its step scatters from glass to glass by 0.6 to 1.2 V, depending on the layer, so only the mean of many is a prediction. A state's shares are as the DFT code divides it among the atoms, and another division would give other shares.", "zero_of_the_shifts": "The blank only adds HfO₂ to HfO₂, which should shift nothing, yet its vacuum step lies 0.26 ± 0.05 V from that of the stack with no layer, for an unknown cause. So the zero of these shifts is unsure by about that much, and those from the blank were mostly more negative than the measured ones.", "threshold_shift_of_all_cells_V": {"mean": -0.663, "standard_error": 0.092, "cells": 127, "mean_from_the_stack_with_no_layer": -0.401}, "r2SCAN": {"vacuum_step_hafnia_less_silica_eV": -0.452, "slab_gap_eV": 4.323, "highest_filled_state_shares": {"O": 0.93, "Si": 0.0, "Hf": 0.04, "Lu": 0.03, "Rb": 0.0}, "lowest_empty_state_shares": {"O": 0.39, "Si": 0.0, "Hf": 0.6, "Lu": 0.01, "Rb": 0.0}, "threshold_shift_V": -0.719, "largest_force_left_eV_per_angstrom": 0.11, "dopants": {"Lu": {"effective_coordination_number": 5.11, "oxygen_bond_angstrom": 2.184, "share_of_its_oxygens_on_Si": 0.39, "share_of_its_oxygens_on_Hf": 0.7}, "Rb": {"effective_coordination_number": 6.86, "oxygen_bond_angstrom": 2.947, "share_of_its_oxygens_on_Si": 0.64, "share_of_its_oxygens_on_Hf": 0.43}}, "Si_O_Si_bridges": 42, "oxygens_on_one_Si": 12, "O_O_bonds": 0}, "structure_from_the_learned_potentials": {"cell_angstrom": [10.5, 10.5, 29.0], "elements": "O O O O O Si Si O O O O O O O Si O O Si O O O Si Si Si Si O O Si O O O Si O Si O O O O O O O Si O O O Si O Si O O Si Si O O Si O Si O O Si Si O O O Si O Si O O Si O Si Hf Hf Hf Hf Hf O O O O Hf O O Hf O Hf Hf Hf O O O O Hf O Hf O O O O O O O O O O O O O O O Hf Hf O Hf O Hf O O O Hf O Hf O O O O Hf O Hf O Hf Hf Hf O O O O O O O O O Hf O Lu Lu O Lu Lu O Rb O O Rb Lu O O Lu O O O", "tags": "111011110011111000011110100010110000011011011000010000010010110001100001212121212122212122111222111222212211211212212212111122111111212212212211111111111111111111", "positions_angstrom": [[0.393, 7.674, 12.536], [2.258, 8.227, 10.767], [2.234, 4.512, 10.008], [6.349, 4.383, 5.751], [6.908, 9.176, 8.954], [3.595, 4.341, 13.703], [2.87, 3.218, 10.817], [3.463, 3.621, 12.245], [3.03, 7.819, 6.104], [0.044, 4.913, 8.482], [0.081, 0.398, 9.797], [8.347, 2.531, 12.228], [7.964, 0.543, 10.544], [7.264, 6.065, 12.222], [1.602, 8.682, 12.231], [4.617, 9.996, 6.272], [5.6, 1.878, 5.758], [1.66, 4.864, 8.538], [2.139, 3.711, 7.506], [2.522, 5.62, 13.621], [7.187, 8.584, 11.48], [7.985, 2.169, 10.676], [2.503, 9.093, 9.402], [7.954, 4.515, 6.016], [6.476, 7.085, 11.249], [3.749, 8.804, 8.452], [10.024, 2.492, 7.437], [2.183, 3.877, 5.885], [6.563, 2.68, 10.054], [4.959, 3.397, 7.831], [2.531, 8.448, 13.562], [8.376, 2.009, 13.822], [3.728, 3.622, 5.455], [8.817, 10.15, 6.152], [9.662, 0.844, 5.42], [1.021, 2.878, 5.29], [1.15, 9.013, 8.45], [3.322, 3.367, 14.946], [6.655, 6.707, 9.611], [2.187, 6.271, 7.943], [1.593, 2.231, 11.057], [6.438, 0.559, 15.291], [5.723, 0.973, 8.23], [9.258, 8.724, 9.959], [2.647, 0.116, 9.932], [6.803, 7.678, 8.302], [1.872, 5.429, 5.476], [10.202, 9.527, 8.934], [5.679, 7.827, 7.133], [1.488, 6.186, 16.209], [5.149, 3.364, 6.203], [10.038, 2.383, 5.809], [9.385, 9.998, 7.653], [8.171, 4.303, 7.631], [5.798, 0.552, 6.648], [4.005, 2.455, 9.961], [9.48, 3.697, 8.379], [8.848, 3.365, 5.269], [5.045, 10.241, 15.104], [4.233, 8.568, 6.938], [7.791, 9.458, 10.284], [9.092, 3.06, 9.82], [7.244, 10.468, 6.268], [8.555, 5.945, 5.499], [9.135, 7.288, 6.218], [7.612, 10.189, 16.028], [5.329, 2.355, 9.033], [8.223, 7.359, 7.577], [0.26, 7.228, 6.396], [1.817, 6.752, 6.431], [8.934, 8.699, 5.417], [1.353, 0.674, 10.751], [0.801, 1.382, 23.294], [4.722, 4.875, 19.596], [3.396, 3.132, 22.21], [9.861, 8.503, 19.538], [8.644, 6.632, 22.186], [9.137, 3.134, 20.039], [2.279, 4.88, 21.914], [8.205, 1.47, 18.203], [7.524, 4.883, 21.902], [9.916, 4.923, 19.523], [4.767, 3.136, 23.683], [7.209, 10.126, 23.72], [6.061, 1.38, 23.306], [8.624, 10.103, 20.08], [3.397, 6.634, 22.207], [5.734, 6.541, 16.887], [8.642, 10.132, 22.185], [1.953, 3.129, 23.731], [1.283, 4.884, 18.988], [3.533, 6.627, 20.037], [9.816, 10.082, 17.821], [6.061, 4.882, 23.303], [10.011, 3.131, 23.661], [0.805, 4.879, 23.296], [7.304, 6.812, 15.735], [4.279, 7.358, 15.657], [5.54, 8.765, 17.499], [4.806, 1.388, 21.724], [4.806, 8.382, 21.723], [7.21, 6.632, 23.717], [1.952, 6.632, 23.723], [3.115, 8.415, 18.146], [7.525, 8.381, 21.899], [10.053, 1.385, 21.705], [2.011, 10.135, 16.457], [5.851, 3.223, 18.781], [10.054, 8.386, 21.706], [8.266, 8.116, 18.162], [0.381, 7.324, 18.32], [6.063, 8.379, 23.301], [0.792, 6.779, 14.356], [7.209, 3.133, 23.719], [0.805, 8.383, 23.294], [6.03, 10.253, 19.438], [3.394, 10.135, 22.206], [4.765, 10.135, 23.678], [3.804, 1.297, 17.932], [1.95, 10.132, 23.727], [2.072, 0.154, 18.473], [3.708, 3.142, 20.134], [4.919, 1.482, 19.595], [3.561, 10.223, 20.023], [10.012, 6.633, 23.661], [4.765, 6.633, 23.683], [0.934, 1.762, 18.395], [4.726, 8.458, 19.462], [3.87, 5.124, 17.746], [2.147, 6.385, 18.05], [5.045, 5.096, 13.828], [7.565, 9.967, 18.044], [8.642, 3.133, 22.186], [9.827, 1.228, 19.458], [2.278, 1.384, 21.911], [10.054, 4.88, 21.708], [10.32, 8.244, 15.349], [2.28, 8.386, 21.913], [4.804, 4.886, 21.724], [0.782, 10.012, 19.859], [10.009, 10.138, 23.66], [7.525, 1.381, 21.908], [5.839, 6.56, 18.939], [3.877, 9.196, 16.279], [6.089, 4.613, 16.404], [7.401, 5.262, 14.195], [10.322, 10.234, 15.789], [1.218, 10.27, 12.105], [4.442, 3.149, 16.696], [9.277, 6.849, 16.687], [9.682, 1.246, 14.391], [0.615, 3.441, 15.866], [7.045, 1.051, 13.876], [6.096, 1.836, 16.253], [9.677, 5.936, 10.993], [7.58, 3.244, 17.214], [9.019, 4.849, 17.685], [9.057, 6.628, 20.149], [4.153, 7.068, 13.463], [8.115, 3.307, 14.796], [9.656, 5.733, 14.549], [4.94, 7.255, 11.602]]}, "structure_after_r2SCAN": {"cell_angstrom": [10.5, 10.5, 29.0], "elements": "O O O O O Si Si O O O O O O O Si O O Si O O O Si Si Si Si O O Si O O O Si O Si O O O O O O O Si O O O Si O Si O O Si Si O O Si O Si O O Si Si O O O Si O Si O O Si O Si Hf Hf Hf Hf Hf O O O O Hf O O Hf O Hf Hf Hf O O O O Hf O Hf O O O O O O O O O O O O O O O Hf Hf O Hf O Hf O O O Hf O Hf O O O O Hf O Hf O Hf Hf Hf O O O O O O O O O Hf O Lu Lu O Lu Lu O Rb O O Rb Lu O O Lu O O O", "tags": "111011110011111000011110100010110000011011011000010000010010110001100001212121212122212122111222111222212211211212212212111122111111212212212211111111111111111111", "positions_angstrom": [[0.241, 7.808, 12.382], [2.258, 8.337, 10.837], [2.283, 4.575, 9.984], [6.349, 4.383, 5.751], [6.912, 9.179, 8.943], [3.188, 4.375, 13.509], [2.804, 3.2, 10.71], [3.336, 3.488, 12.166], [3.03, 7.819, 6.104], [0.044, 4.913, 8.482], [0.019, 0.433, 9.72], [8.108, 2.664, 12.161], [7.924, 0.564, 10.541], [6.997, 6.013, 12.116], [1.447, 8.836, 12.222], [4.617, 9.996, 6.272], [5.6, 1.878, 5.758], [1.66, 4.864, 8.538], [2.139, 3.711, 7.506], [2.118, 5.623, 13.228], [7.176, 8.565, 11.451], [7.902, 2.198, 10.628], [2.505, 9.121, 9.409], [7.954, 4.515, 6.016], [6.361, 7.134, 11.176], [3.749, 8.804, 8.452], [10.024, 2.492, 7.437], [2.183, 3.877, 5.885], [6.502, 2.711, 10.001], [4.959, 3.397, 7.831], [2.33, 8.628, 13.6], [7.936, 2.036, 13.687], [3.728, 3.622, 5.455], [8.817, 10.15, 6.152], [9.662, 0.844, 5.42], [1.021, 2.878, 5.29], [1.15, 9.013, 8.45], [2.761, 3.464, 14.74], [6.618, 6.696, 9.572], [2.187, 6.271, 7.943], [1.45, 2.314, 10.847], [5.849, 0.644, 14.969], [5.723, 0.973, 8.23], [9.252, 8.739, 9.96], [2.593, 0.165, 9.88], [6.803, 7.678, 8.302], [1.872, 5.429, 5.476], [10.202, 9.527, 8.934], [5.679, 7.827, 7.133], [1.101, 6.218, 15.906], [5.149, 3.364, 6.203], [10.038, 2.383, 5.809], [9.385, 9.998, 7.653], [8.171, 4.303, 7.631], [5.798, 0.552, 6.648], [3.937, 2.41, 9.892], [9.48, 3.697, 8.379], [8.848, 3.365, 5.269], [4.46, 10.335, 14.733], [4.233, 8.568, 6.938], [7.784, 9.471, 10.281], [9.054, 3.057, 9.803], [7.244, 10.468, 6.268], [8.555, 5.945, 5.499], [9.135, 7.288, 6.218], [6.993, 10.217, 15.665], [5.283, 2.341, 9.012], [8.223, 7.359, 7.577], [0.26, 7.228, 6.396], [1.817, 6.752, 6.431], [8.934, 8.699, 5.417], [1.28, 0.741, 10.655], [0.142, 1.448, 22.917], [4.166, 4.934, 19.259], [2.737, 3.199, 21.832], [9.235, 8.539, 19.173], [7.985, 6.698, 21.808], [8.506, 3.19, 19.621], [1.62, 4.947, 21.536], [7.618, 1.45, 17.838], [6.865, 4.949, 21.524], [9.321, 4.987, 19.172], [4.108, 3.203, 23.305], [6.55, 10.193, 23.342], [5.402, 1.447, 22.928], [7.992, 10.134, 19.707], [2.738, 6.7, 21.829], [5.309, 6.68, 16.582], [7.983, 10.198, 21.808], [1.294, 3.196, 23.353], [0.69, 4.901, 18.662], [2.871, 6.69, 19.656], [9.177, 10.026, 17.481], [5.402, 4.948, 22.925], [9.352, 3.198, 23.284], [0.146, 4.946, 22.918], [6.843, 6.88, 15.367], [3.887, 7.315, 15.291], [4.941, 8.83, 17.1], [4.147, 1.455, 21.346], [4.147, 8.449, 21.345], [6.551, 6.699, 23.339], [1.293, 6.699, 23.345], [2.533, 8.489, 17.719], [6.866, 8.448, 21.521], [9.394, 1.452, 21.327], [1.443, 10.189, 16.082], [5.301, 3.281, 18.51], [9.395, 8.452, 21.329], [7.619, 8.109, 17.777], [-0.196, 7.326, 18.006], [5.404, 8.446, 22.923], [0.352, 6.709, 14.131], [6.55, 3.2, 23.341], [0.146, 8.45, 22.916], [5.401, 10.309, 19.063], [2.735, 10.202, 21.828], [4.106, 10.202, 23.3], [3.18, 1.43, 17.616], [1.292, 10.199, 23.349], [1.518, 0.18, 18.102], [3.102, 3.219, 19.77], [4.314, 1.553, 19.258], [2.938, 10.29, 19.657], [9.353, 6.7, 23.283], [4.106, 6.7, 23.305], [0.299, 1.742, 17.973], [4.118, 8.542, 19.063], [3.294, 5.152, 17.453], [1.607, 6.422, 17.812], [4.635, 5.136, 13.626], [6.932, 9.979, 17.669], [7.983, 3.199, 21.809], [9.23, 1.243, 19.089], [1.619, 1.451, 21.534], [9.394, 4.947, 21.331], [9.876, 8.205, 15.045], [1.621, 8.452, 21.535], [4.145, 4.953, 21.346], [0.177, 10.056, 19.47], [9.35, 10.204, 23.282], [6.866, 1.448, 21.53], [5.221, 6.677, 18.656], [3.244, 9.169, 15.737], [5.604, 4.707, 16.163], [6.929, 5.193, 14.052], [9.807, 10.201, 15.505], [1.112, 10.417, 12.05], [3.903, 3.232, 16.447], [8.763, 6.891, 16.372], [9.222, 1.216, 14.158], [0.111, 3.424, 15.693], [6.532, 1.19, 13.59], [5.528, 1.899, 15.96], [9.446, 5.887, 10.978], [7.049, 3.294, 16.998], [8.474, 4.921, 17.322], [8.409, 6.678, 19.776], [3.79, 7.063, 13.132], [7.696, 3.272, 14.735], [9.228, 5.68, 14.272], [4.828, 7.433, 11.418]]}, "run_times": ["melt and quench of 2 cells with the learned potential PET-MAD, 64 runs (162 atoms): 2,003 to 5,338 s each on 4 vCPUs (AMD EPYC, Intel Xeon).", "r²SCAN relaxation, 128 runs (162 atoms): 145 to 901 s each on 16 vCPUs (AMD EPYC, Intel Xeon).", "HSE06 single point, 4 runs (162 atoms): 586 to 920 s each on 16 vCPUs (AMD EPYC, Intel Xeon)."]}